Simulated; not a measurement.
{"formula": "Cu2SnS3", "space_group": "Cmc2_1", "property": "electronic permittivity and Born charges", "method": {"name": "HSE06 perturbation theory, with the ions held, on the structure from r²SCAN", "program": "dft", "known_error": "In our tests of HSE06 on 19 crystals without moments, the electronic permittivity was typically 2% from the measured one, and at worst 35% too low."}, "notes": ["HSE06, or a U, can also open a gap in a crystal that is really a metal, and an insulator's response then doesn't apply to it.", "The structure's stability wasn't tested in HSE06.", "The remaining notes are on the crystal's structure and ground state.", "The ground state's two gaps alone don't show whether spin–orbit coupling has inverted the bands.", "r²SCAN puts Cu's and Ag's filled d levels too high, so such a compound's gap is typically 0.6 to 1.1 eV too narrow, and can close."], "caution": "Some of these results are doubtful; see the notes after them.", "values": {"electronic_permittivity": null, "refractive_index": null, "principal_refractive_indices": null, "birefringence": null, "reflectance_below_the_gap": null, "electronic_polarisability_Å3_per_formula_unit": null, "electronic_permittivity_tensor": null, "born_charges_e": null}, "structure": {"cell": {"a": 11.439, "b": 6.619, "c": 6.339}, "sites": [["Cu", "8b", 0.1693, 0.1645, 0], ["Sn", "4a", 0, 0.3158, 0.4817], ["S", "4a", 0, 0.3175, 0.8789], ["S", "8b", 0.1766, 0.1564, 0.3612]], "relaxed_in": "r²SCAN", "starting_structure": "a calculated one from the Alexandria database"}, "ground_state": {"method": "r²SCAN", "program": "dft", "energy_above_hull_meV_per_atom": 30, "magnetic_order": "none"}, "notes_on_the_results": {"notes": ["The numbers that follow are only as calculated, and are too unsure to count as results. The response to a field didn't converge with the k-points of our usual mesh, and no finer one was run. The DFT code puts the error of ε∞ at 5.2.", "Electronic permittivity ε∞, with the ions held: 8.54 along a, 9.56 along b and 10.15 along c, with a mean of 9.42. Well below the gap and above the vibrations, the mean gives a refractive index of 3.069, and the birefringence is 0.263.", "Born charges in e, as means over directions: Cu +0.79 (principal values +0.56, +0.88 and +0.94), Sn +3.22 (principal values +2.96, +3.12 and +3.59), S1 −1.86 (principal values −3.49, −1.20 and −0.89), S2 −1.47 (principal values −1.84, −1.33 and −1.25).", "The crystal has no gap in r²SCAN, and a separate run found one of 0.70 eV in HSE06. Band gap in HSE06, with spin–orbit coupling: 0.70 eV, against 0.70 eV without it.", "Where the gap without exact exchange is narrow or closed, as it is here, HSE06's electronic permittivity can be far off.", "The remaining notes are on the crystal's structure and ground state.", "Another structure of this formula, a measured one (COD 7246217) in space group Cc, lies 10 meV per atom below the crystal."]}, "run_times": {"this_property": ["HSE06 single point (12 atoms, 36 k-points): 39 s on 16 vCPUs (Intel Xeon).", "HSE06 DFPT permittivity and Born charges with their ground state (12 atoms, 36 k-points, 96-point k-mesh for the field's response in a reduced basis, 3×3×3 k-mesh for the exact exchange in that response): 98 min on 32 vCPUs (Intel Xeon).", "Together these used 53 vCPU-hours."]}}